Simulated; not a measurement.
{"formula": "Na2(NH3)3BC3N3", "space_group": "Cmc2_1", "property": "orbital make-up of the electronic states", "method": {"name": "r²SCAN+rVV10, with Löwdin's projections of the states", "program": "our DFT code", "known_error": "In our tests on 61 crystals, our DFT code and VASP agreed within 0.05 eV on a centre and 1 point on a share nine times in ten, but another choice of orbitals often changes a share by 10 to 60% of itself, and typically moves a centre by 0.1 eV, or by 0.3 for an early metal's d and 0.7 for a metal's p."}, "notes": ["Our DFT code projects the states on free atoms' orbitals, made orthogonal by Löwdin's method, and our own script averages over energy, so counts and shares are approximate.", "A shell's centre is the mean energy of the middle 80% of its filled states, over all its element's atoms, and its marks are the means around their 10% and 90% points. Its count includes its share of the bonds, so a formally empty shell has one too.", "What a shell has below the lowest energy that is counted, as in the 2s bands of N, O and F, is left out, so its count can be short.", "Energies are from the valence-band top, and states are counted down to −12 eV. A shell may have gaps between its marks, so its centre is a mean and needn't be a level. Weight in a distant band can pull a mark far out, and the centre too.", "The shares of the highest filled and the lowest empty state are means over any states that are degenerate with them. Those within 0.3 eV can differ, since a flatter band nearby can outweigh that state.", "The rest of the states lies in shells that aren't named, such as most elements' outer s, or in no orbital, as between the atoms. Most metals' empty p shells aren't projected on, so their neighbours' counts and shares take in part of that weight.", "The remaining notes are on the crystal's structure and ground state.", "The gap in r²SCAN+rVV10 is typically 20 to 30% too narrow, by our tests."], "structure": {"cell": {"a": 7.863, "b": 10.366, "c": 11.376}, "sites": [["Na", "4a", 0, 0.0269, 0], ["Na", "4a", 0, 0.141, 0.2399], ["B", "4a", 0, 0.2832, 0.8386], ["C", "4a", 0, 0.1703, 0.756], ["C", "8b", 0.1623, 0.3484, 0.8742], ["N", "4a", 0, 0.085, 0.6882], ["N", "4a", 0, 0.373, 0.2126], ["N", "8b", 0.2127, 0.0979, 0.4028], ["N", "8b", 0.2577, 0.1444, 0.0835], ["H", "4a", 0, 0.3773, 0.1233], ["H", "8b", 0.1036, 0.4233, 0.2402], ["H", "8b", 0.163, 0.3612, 0.6543], ["H", "8b", 0.1942, 0.4195, 0.5242], ["H", "8b", 0.2193, 0.267, 0.5482]], "relaxed_in": "r²SCAN+rVV10", "starting_structure": "a calculated one from the Materials Cloud three-dimensional crystals database, as copied in the data set Massive Atomic Diversity"}, "values": {"filled_shells": {"B 2p": {"electrons_per_atom": 2.7, "centre_eV": -5.45, "lower_mark_eV": -9.0, "upper_mark_eV": -0.1}, "C 2p": {"electrons_per_atom": 2.3, "centre_eV": -5.3, "lower_mark_eV": -8.8, "upper_mark_eV": -4.3}, "N 2p": {"electrons_per_atom": 4.0, "centre_eV": -5.61, "lower_mark_eV": -8.3, "upper_mark_eV": -3.0}, "H 1s": {"electrons_per_atom": 0.5, "centre_eV": -8.08, "lower_mark_eV": -8.4, "upper_mark_eV": -7.3}}, "shares_within_0.3_eV_of_the_valence_band_top_percent": {"N 2p": 47, "B 2p": 44, "C 2p": 7, "the rest": 2}, "shares_within_0.3_eV_of_the_conduction_band_bottom_percent": {"C 2p": 43, "N 2p": 38, "H 1s": 3, "B 2p": 2, "the rest": 15}, "shares_of_the_highest_filled_state_percent": {"N 2p": 48, "B 2p": 44, "C 2p": 6, "the rest": 2}, "shares_of_the_lowest_empty_state_percent": {"C 2p": 28, "N 2p": 25, "H 1s": 14, "B 2p": 1, "the rest": 31}}, "ground_state": {"method": "r²SCAN+rVV10", "program": "our DFT code", "energy_above_hull_meV_per_atom": 179, "magnetic_order": "none"}, "run_times": {"this_property": ["Our DFT code, r²SCAN+rVV10 single point with density of states (42 atoms, 48 k-points, 405-point k-mesh for the density of states): 66 s on 16 vCPUs (AMD EPYC)."]}}